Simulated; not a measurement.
{"formula": "SrTi(PO4)2", "space_group": "C2/c", "property": "band gap under pressure", "method": {"name": "r²SCAN, from cells of slightly less and more volume with the shape and atoms relaxed, at 0 K", "program": "dft", "known_error": "In our tests of r²SCAN on nine mostly stiff crystals without moments, the gap's dE/d ln V was on average 1.0 eV from the measured one and its dE/dP 7 meV per GPa, though a soft crystal's error per GPa can be many times that."}, "notes": ["The remaining notes are on the crystal's structure and ground state.", "In a wide-gap oxide of Ti, V, Nb, Ta, Mo or W, the gap in r²SCAN is typically 0 to 15% below the measured edge of absorption, by our tests."], "caution": "Some of these results are doubtful; see the notes after them.", "structure": {"cell": {"a": 16.503, "b": 5.186, "c": 8.154, "beta": 116.66}, "sites": [["Sr", "4e", 0, 0.6839, 0.25], ["Ti", "4c", 0.25, 0.25, 0], ["P", "8f", 0.1422, 0.2375, 0.256], ["O", "8f", 0.0483, 0.2825, 0.1036], ["O", "8f", 0.1455, 0.0227, 0.8525], ["O", "8f", 0.1653, 0.4591, 0.3986], ["O", "8f", 0.2164, 0.2307, 0.1917]], "relaxed_in": "r²SCAN", "starting_structure": "a measured one from the Crystallography Open Database"}, "values": {"gap_slope_with_pressure_meV_per_GPa": 11.6, "gap_slope_with_log_volume_eV": -0.78, "least_direct_gap_slope_with_log_volume_eV": -0.37, "hydrostatic_bulk_modulus_GPa": 67.5}, "ground_state": {"method": "r²SCAN", "program": "dft", "energy_above_hull_meV_per_atom": 0, "band_gap_eV": 3.22, "magnetic_order": "none"}, "notes_on_the_results": {"notes": ["With 2% less and more volume (steps of 0.02 in ln V), and the shape and atoms relaxed, the pressure changes by +1.41 and −1.29 GPa, which is a bulk modulus of 67.5 GPa. Each 1% of volume changes a by 0.58%, b by 0.06% and c by 0.46%, and the angles too.", "The r²SCAN gap changes by +16 meV when squeezed and by −15 meV when stretched, so dE/d ln V is −0.78 eV and dE/dP is 11.6 meV per GPa.", "The least direct gap changes by +8 meV when squeezed and by −7 meV when stretched, so its dE/d ln V is −0.37 eV and its dE/dP is 5.6 meV per GPa.", "A slope of under 1 eV in the volume is within the method's error, so even its sign is unsure."]}, "run_times": {"this_property": ["r²SCAN relaxation in a fixed cell, 7 runs (24 atoms, 135 k-points): from 20 s (4 steps) to 31 s (6 steps) on 16 vCPUs (AMD EPYC), summing to 2.8 min.", "r²SCAN single point with band energies, 3 runs (24 atoms, 36 k-points): from 10 s (bands at 47 k-points) to 13 s (bands at 51 k-points) on 16 vCPUs (AMD EPYC), summing to 35 s.", "Together these used 54 vCPU-minutes."]}}